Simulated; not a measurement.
{"formula": "In2O3", "space_group": "Ia-3", "property": "the electronic and static permittivities, Born charges and optical vibrations at Γ", "method": {"name": "the dielectric response, starting from the crystal as relaxed in LDA", "program": "our DFT code", "run_in": "LDA", "as_run": ["Our DFT code calculated the response to a field and the vibrations at Γ by perturbation theory in LDA, for the relaxed crystal. The k-mesh may be coarse for the vibrations. It wasn't refined further, since a small error in their forces would change the static permittivity by under 4%."], "by_quantity": ["birefringence: LDA, of the electrons alone, at long wavelengths; in size", "refractive index: LDA, of the electrons alone, at long wavelengths"], "in_general": "Perturbation theory gives the electronic permittivity and, except in most magnets, the Born charges. Where it can't take the ground state's functional, another stands in. Harmonic vibrations give the ions' part. Against measurements, r²SCAN's electronic permittivity was typically 5% off (HSE06's 2%), at worst 31% high or 66% low, and the top frequency 3%. Across 120 crystals, r²SCAN's static permittivity was typically 4% off below 20, and 21% above. Our DFT code gives the electrons' response and force constants. A repeat uses VASP. Our own scripts take slopes where runs give only forces or Berry phases, impose symmetry and sum rules, find the modes, and apply Gonze and Lee's formulas.", "caveats": ["In our tests r²SCAN's ε∞ was 7% above measurement in GaAs, but 29% in Cu₂O, whose band edge has d states."]}, "notes": ["Our DFT code calculated the response to a field and the vibrations at Γ by perturbation theory in LDA, for the relaxed crystal. The k-mesh may be coarse for the vibrations. It wasn't refined further, since a small error in their forces would change the static permittivity by under 4%."], "caution": "Some of these results are doubtful; see the notes after them.", "values": {"electronic_permittivity": 4.79, "static_permittivity": 10.9, "refractive_index": 2.188, "birefringence": 0, "lowest_optical_vibration_at_Γ_in_cm⁻¹": 97, "highest_vibration_at_Γ_without_the_longitudinal_shift_in_cm⁻¹": 618, "highest_vibration_at_Γ_with_the_longitudinal_shift_in_cm⁻¹": 618}, "structure": {"cell": {"a": 10.061}, "sites": [["In", "8a", 0, 0, 0], ["In", "24d", 0.2836, 0, 0.25], ["O", "48e", 0.0957, 0.1402, 0.6318]], "relaxed_in": "LDA", "starting_structure": "a measured one from the Crystallography Open Database"}, "notes_on_the_results": {"notes": ["Electronic permittivity ε∞, with the ions held: 4.79. Well below the gap and above the vibrations, the mean gives a refractive index of 2.188. In LDA, whose gaps are usually too narrow, the least direct gap is only 1.17 eV, so the index and the figures that follow from it may be too large. In our tests r²SCAN's ε∞ was 7% above measurement in GaAs, but 29% in Cu₂O, whose band edge has d states.", "Born charges in e, as means over directions: In1 +3.23 (principal values +2.59, +3.55 and +3.55), In2 +3.24 (principal values +2.98, +3.17 and +3.55), O −2.16 (principal values −2.48, −2.02 and −1.97).", "Static permittivity, with the ions free and the cell held: 10.9. Of the 6.08 that the ions add to the mean, 2.39 comes from the vibration at 362 cm⁻¹ (kinetic energy 90% O), 1.50 from that at 328 cm⁻¹ (87% O and 13% In) and 1.24 from that at 408 cm⁻¹ (92% O). The lowest vibration that adds 0.1 or more is at 215 cm⁻¹ (93% In), and adds 0.17. The polar vibrations' mean frequency, weighted by what each adds and taken over inverse squares, is 353 cm⁻¹. That leaves out those under 215 cm⁻¹, which together add only 0.06.", "Optical vibrations at Γ, without the longitudinal shift, run from 97 to 618 cm⁻¹, and number 117. The lowest one's kinetic energy is 95% In, and the highest one's 97% O. With the field that a long polar wave brings, the polar vibrations reach 611 cm⁻¹ at most, so the highest frequency is still the 618 of one that isn't polar."], "on_the_method": {"caveats": ["In LDA, whose gaps are usually too narrow, the least direct gap is only 1.17 eV, so the index and the figures that follow from it may be too large."]}}, "run_times": {"this_calculation": ["Our DFT code, LDA DFPT Γ-point phonons, permittivity and Born charges with their ground state (40 atoms, 4×4×4 k-mesh, 6×6×6 k-mesh for the field's response in a reduced basis): 12 min on 16 vCPUs (AMD EPYC)."]}}